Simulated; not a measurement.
{"material": "amorphous SiO₂/largely crystalline HfO₂ with an oxide layer of 75% Gd and 25% Dy", "family": "dipole layers between amorphous silica and largely crystalline hafnia", "design": {"dopant": "Dy", "codopant": "Gd", "share": 75}, "added_cations_1e14_per_cm2": {"Dy": 1.81, "Gd": 5.44}, "method": "Learned potentials made this structure. NEP89 quenched the two films, and PET-MAD relaxed them, and then, with every mass set to 25 u, melted the middle of the stack at 5000 K, held it at 3200 K for 4.5 ps, cooled it to 1400 K in 9 ps and then to 100 K, and relaxed it. r²SCAN in VASP at 420 eV (PAW, Γ point, dipole correction) then relaxed it for up to 12 steps, towards 0.12 eV/Å. Atoms tagged 0 stayed where the potentials put them, and those tagged 2 moved as one body. A threshold shift is the vacuum step of a blank, which is the same stack with a layer of HfO₂, less this stack's. The learned potential is poor for open 4f shells, so it melted Y in place of Dy, and only the DFT relaxation tells the two apart. There Dy is trivalent, with its 4f electrons held in the core, so their levels are left out of the gap. The learned potential is poor for open 4f shells, so it melted Y in place of Gd, and only the DFT relaxation tells the two apart. There Gd is trivalent, with its 4f electrons held in the core, so their levels are left out of the gap. Our DFT code has no PAW file of Eu, Gd or Yb with 4f in the core, so VASP calculated these cells. The undoped ones are our DFT code's.", "check_against_measurements": "This method missed its check: for six elements, differences between mean shifts were 0.32 V off, where 0.25 was allowed and predicting no change gives 0.44. That supports a large change's direction, and not its size. The other quantities are unchecked. Measured with Dy alone, in other stacks: about −0.25 V from a 1 nm cap, of which an unknown share reached the interface (Van Elshocht et al., Journal of Vacuum Science and Technology B 27, 209, 2009). Measured with Gd alone, in other stacks: about −0.35 V from a cap of unknown dose, though +0.11 V without the gate's silicon overlayer (Caraveo-Frescas et al., Applied Physics Letters, 2012).", "limits": "There is no silicon channel, gate metal or fixed charge, and the layer was put at the interface by hand. The potentials have no explicit long-range electrostatics. PET-MAD's energies favour large dipoles more than r²SCAN's do, so it probably exaggerates differences between layers. The slab's free faces can set its gap. The melt's height is fixed by an assumed volume for each oxide, which the added thickness mostly repeats.", "note": "This is one small glass. Its step scatters from glass to glass by 0.6 to 1.2 V, depending on the layer, so only the mean of many is a prediction. A state's shares are of its weight inside VASP's PAW spheres, and another division would give other shares.", "caution": "Some of these results are doubtful; see the notes after them.", "zero_of_the_shifts": "The blank only adds HfO₂ to HfO₂, which should shift nothing, yet its vacuum step lies 0.26 ± 0.05 V from that of the stack with no layer, for an unknown cause. So the zero of these shifts is unsure by about that much, and those from the blank were mostly more negative than the measured ones.", "threshold_shift_of_all_cells_V": {"mean": -0.475, "standard_error": 0.069, "cells": 128, "mean_from_the_stack_with_no_layer": -0.21}, "r2SCAN": {"vacuum_step_hafnia_less_silica_eV": 0.929, "slab_gap_eV": 2.691, "highest_filled_state_shares": {"O": 0.95, "Si": 0.0, "Hf": 0.05, "Gd": 0.0, "Dy": 0.0}, "lowest_empty_state_shares": {"O": 0.46, "Si": 0.46, "Hf": 0.0, "Gd": 0.08, "Dy": 0.0}, "threshold_shift_V": -1.984, "largest_force_left_eV_per_angstrom": 0.168, "dopants": {"Dy": {"effective_coordination_number": 4.76, "oxygen_bond_angstrom": 2.213, "share_of_its_oxygens_on_Si": 0.2, "share_of_its_oxygens_on_Hf": 0.8}, "Gd": {"effective_coordination_number": 4.84, "oxygen_bond_angstrom": 2.251, "share_of_its_oxygens_on_Si": 0.71, "share_of_its_oxygens_on_Hf": 0.29}}, "Si_O_Si_bridges": 39, "oxygens_on_one_Si": 17, "O_O_bonds": 0}, "structure_from_the_learned_potentials": {"cell_angstrom": [10.5, 10.5, 29.0], "elements": "O Si O O O Si Si Si Si O O Si O O Si O O Si O O O Si O O O O O Si Si Si O O O O O Si O Si O Si O O O Si Si O O O Si Si O O Si O Si O O O O O O Si O O Si O O O O O O Si Hf O O Hf O Hf O Hf O O Hf O Hf O O O O O Hf Hf Hf O O Hf O O O Hf O Hf O Hf O O O O Hf Hf Hf Hf O Hf O O O Hf O O O O O Hf O Hf O O O O Hf O O O O Hf O O O O O Hf O O Gd Gd O Dy O O O Gd Gd O O O Gd Gd Dy O O O O O", "tags": "00010110100001111010110111100011010001011100000110011110100001100101011122221121112222111111222122112222111122111222211221212211111221112122221111111111111111111111", "positions_angstrom": [[9.705, 2.914, 5.247], [5.353, 4.503, 6.658], [2.316, 9.972, 5.772], [6.084, 3.772, 10.556], [0.91, 6.389, 7.588], [8.767, 5.601, 13.078], [5.547, 0.854, 13.545], [0.956, 6.766, 5.988], [1.366, 5.817, 13.88], [6.154, 0.969, 7.853], [7.594, 1.298, 5.685], [10.492, 2.656, 8.397], [0.578, 3.699, 7.302], [8.107, 8.187, 10.362], [4.946, 2.754, 11.131], [1.651, 7.444, 9.912], [2.41, 9.946, 9.988], [9.18, 1.547, 6.024], [5.99, 9.054, 9.316], [6.654, 5.392, 6.278], [0.977, 3.558, 11.625], [2.481, 8.534, 10.868], [1.204, 1.643, 8.775], [1.112, 0.752, 13.008], [9.002, 4.628, 11.768], [5.503, 2.09, 12.447], [1.254, 4.449, 14.683], [7.882, 5.614, 7.284], [3.874, 9.891, 6.308], [2.011, 6.292, 8.773], [10.301, 6.276, 13.267], [6.264, 6.419, 9.809], [5.508, 2.968, 6.141], [2.227, 5.636, 12.434], [10.183, 0.298, 5.674], [0.75, 9.684, 6.237], [4.953, 0.424, 5.606], [7.077, 7.795, 9.181], [9.308, 1.839, 7.622], [2.249, 4.485, 11.292], [10.488, 10.453, 10.48], [3.581, 3.565, 11.329], [0.666, 5.363, 5.165], [6.073, 1.426, 6.288], [3.725, 6.947, 6.471], [9.153, 5.271, 6.439], [5.13, 4.514, 8.279], [2.138, 4.976, 9.708], [9.915, 3.382, 11.276], [10.303, 4.247, 5.98], [4.221, 5.457, 6.013], [9.836, 3.358, 9.665], [1.097, 0.058, 9.244], [9.387, 9.91, 12.743], [6.306, 4.826, 9.363], [3.804, 10.355, 7.872], [9.468, 1.951, 11.886], [2.442, 7.147, 5.535], [4.506, 8.368, 6.233], [0.769, 9.697, 7.87], [0.193, 8.203, 5.771], [8.45, 8.426, 16.53], [6.489, 10.143, 12.906], [7.91, 7.113, 7.934], [4.909, 0.551, 8.822], [1.467, 8.607, 12.138], [7.689, 4.542, 8.505], [4.652, 1.484, 10.05], [3.37, 6.848, 8.067], [3.982, 8.305, 11.361], [7.851, 5.782, 18.403], [10.343, 0.573, 12.069], [0.841, 6.524, 23.396], [0.833, 2.522, 21.828], [0.841, 5.047, 22.012], [4.339, 1.27, 23.409], [7.97, 0.701, 18.113], [2.566, 10.181, 18.274], [2.591, 5.373, 23.828], [0.866, 2.25, 19.673], [1.08, 3.568, 18.088], [5.87, 6.332, 19.699], [6.088, 3.933, 22.302], [6.091, 0.122, 23.835], [0.837, 1.267, 23.408], [7.837, 10.3, 22.014], [6.143, 4.961, 16.312], [0.872, 8.886, 18.263], [9.628, 6.455, 19.99], [2.614, 6.385, 20.059], [4.341, 2.188, 19.676], [4.271, 7.57, 19.683], [7.839, 6.523, 23.399], [4.336, 7.771, 21.821], [0.839, 10.302, 22.007], [7.763, 2.157, 19.652], [2.588, 2.564, 23.783], [7.834, 2.523, 21.823], [9.574, 3.676, 19.982], [9.706, 4.985, 18.42], [6.092, 7.813, 23.776], [7.838, 1.272, 23.407], [4.34, 10.298, 22.02], [2.589, 3.932, 22.307], [9.606, 8.974, 20.174], [7.081, 8.957, 15.79], [0.828, 0.958, 17.892], [8.718, 6.972, 15.991], [6.089, 9.185, 22.304], [9.588, 9.188, 22.293], [3.365, 7.602, 16.241], [2.562, 4.92, 18.649], [9.661, 1.158, 19.921], [4.34, 6.518, 23.404], [2.583, 7.816, 23.774], [9.581, 2.568, 23.785], [7.835, 7.773, 21.814], [0.833, 7.551, 19.73], [9.426, 4.119, 16.646], [9.59, 5.378, 23.826], [4.338, 5.047, 22.013], [4.2, 8.71, 17.978], [9.589, 7.818, 23.764], [6.002, 4.767, 18.327], [4.336, 2.519, 21.823], [2.588, 9.184, 22.299], [4.248, 0.857, 18.055], [2.66, 8.974, 20.101], [6.066, 1.092, 19.906], [6.089, 3.632, 20.181], [7.774, 7.327, 19.763], [9.59, 0.124, 23.824], [6.089, 5.372, 23.827], [7.262, 3.192, 17.996], [2.532, 3.644, 20.236], [9.717, 10.194, 18.476], [2.584, 0.121, 23.827], [4.209, 3.676, 18.279], [7.838, 5.05, 22.011], [0.841, 7.772, 21.81], [6.086, 2.564, 23.778], [9.587, 3.935, 22.308], [6.084, 8.815, 20.086], [0.903, 6.113, 18.17], [7.58, 3.258, 15.778], [6.095, 8.432, 11.716], [9.248, 1.879, 15.144], [6.065, 10.12, 18.239], [6.443, 1.435, 14.778], [9.516, 9.63, 16.305], [2.568, 9.476, 16.149], [9.828, 8.071, 11.715], [8.253, 0.088, 14.622], [2.531, 1.116, 19.856], [7.947, 4.833, 14.19], [7.892, 6.981, 12.766], [6.741, 6.609, 15.115], [2.324, 9.702, 13.97], [0.456, 2.868, 15.976], [3.863, 6.235, 17.738], [4.755, 7.542, 14.961], [1.98, 7.064, 14.732], [4.083, 0.296, 13.775], [8.095, 8.54, 18.142]]}, "structure_after_r2SCAN": {"cell_angstrom": [10.5, 10.5, 29.0], "elements": "O Si O O O Si Si Si Si O O Si O O Si O O Si O O O Si O O O O O Si Si Si O O O O O Si O Si O Si O O O Si Si O O O Si Si O O Si O Si O O O O O O Si O O Si O O O O O O Si Hf O O Hf O Hf O Hf O O Hf O Hf O O O O O Hf Hf Hf O O Hf O O O Hf O Hf O Hf O O O O Hf Hf Hf Hf O Hf O O O Hf O O O O O Hf O Hf O O O O Hf O O O O Hf O O O O O Hf O O Gd Gd O Dy O O O Gd Gd O O O Gd Gd Dy O O O O O", "tags": "00010110100001111010110111100011010001011100000110011110100001100101011122221121112222111111222122112222111122111222211221212211111221112122221111111111111111111111", "positions_angstrom": [[9.705, 2.914, 5.247], [5.353, 4.503, 6.658], [2.316, 9.972, 5.772], [6.054, 3.826, 10.569], [0.91, 6.389, 7.588], [8.675, 5.556, 13.002], [5.439, 0.846, 13.454], [0.956, 6.766, 5.988], [1.258, 5.752, 13.799], [6.154, 0.969, 7.853], [7.594, 1.298, 5.685], [10.492, 2.656, 8.397], [0.578, 3.699, 7.302], [8.002, 8.252, 10.321], [4.924, 2.78, 11.112], [1.587, 7.442, 9.868], [2.385, 9.939, 9.98], [9.18, 1.547, 6.024], [5.907, 9.116, 9.199], [6.654, 5.392, 6.278], [0.924, 3.5, 11.548], [2.428, 8.508, 10.829], [1.204, 1.643, 8.775], [0.983, 0.793, 12.887], [8.956, 4.64, 11.661], [5.492, 2.143, 12.435], [1.166, 4.348, 14.529], [7.882, 5.614, 7.284], [3.874, 9.891, 6.308], [2.011, 6.292, 8.773], [10.207, 6.217, 13.204], [6.217, 6.454, 9.748], [5.508, 2.968, 6.141], [2.132, 5.62, 12.354], [10.183, 0.298, 5.674], [0.75, 9.684, 6.237], [4.953, 0.424, 5.606], [7.002, 7.854, 9.13], [9.308, 1.839, 7.622], [2.193, 4.444, 11.251], [10.424, 10.448, 10.394], [3.546, 3.567, 11.306], [0.666, 5.363, 5.165], [6.073, 1.426, 6.288], [3.725, 6.947, 6.471], [9.153, 5.271, 6.439], [5.13, 4.514, 8.279], [2.119, 4.958, 9.672], [9.852, 3.375, 11.214], [10.303, 4.247, 5.98], [4.221, 5.457, 6.013], [9.81, 3.408, 9.604], [1.084, 0.061, 9.233], [9.288, 9.87, 12.604], [6.301, 4.849, 9.36], [3.804, 10.355, 7.872], [9.343, 1.941, 11.75], [2.442, 7.147, 5.535], [4.506, 8.368, 6.233], [0.769, 9.697, 7.87], [0.193, 8.203, 5.771], [8.366, 8.292, 16.326], [6.374, 10.165, 12.766], [7.91, 7.113, 7.934], [4.909, 0.551, 8.822], [1.393, 8.589, 12.071], [7.689, 4.542, 8.505], [4.652, 1.527, 10.018], [3.37, 6.848, 8.067], [3.918, 8.211, 11.279], [7.692, 5.72, 18.146], [10.213, 0.568, 11.968], [0.691, 6.432, 23.129], [0.682, 2.429, 21.561], [0.69, 4.955, 21.745], [4.189, 1.178, 23.141], [7.85, 0.622, 17.823], [2.424, 10.113, 18.081], [2.44, 5.281, 23.561], [0.719, 2.18, 19.441], [0.932, 3.5, 17.869], [5.707, 6.25, 19.453], [5.938, 3.841, 22.035], [5.941, 0.029, 23.567], [0.687, 1.174, 23.14], [7.687, 10.208, 21.746], [5.949, 4.821, 16.128], [0.739, 8.821, 18.045], [9.47, 6.375, 19.725], [2.482, 6.311, 19.785], [4.188, 2.106, 19.434], [4.132, 7.498, 19.458], [7.689, 6.43, 23.131], [4.185, 7.678, 21.553], [0.689, 10.21, 21.739], [7.632, 2.043, 19.427], [2.437, 2.471, 23.515], [7.684, 2.431, 21.555], [9.433, 3.59, 19.741], [9.551, 4.909, 18.194], [5.941, 7.72, 23.509], [7.688, 1.179, 23.139], [4.19, 10.206, 21.752], [2.439, 3.839, 22.039], [9.469, 8.889, 19.925], [6.962, 8.813, 15.63], [0.688, 0.886, 17.655], [8.643, 6.848, 15.76], [5.938, 9.092, 22.037], [9.438, 9.095, 22.025], [3.285, 7.567, 16.039], [2.416, 4.851, 18.396], [9.519, 1.071, 19.669], [4.189, 6.425, 23.136], [2.432, 7.723, 23.506], [9.431, 2.475, 23.517], [7.684, 7.68, 21.546], [0.68, 7.461, 19.484], [9.322, 4.028, 16.421], [9.44, 5.286, 23.559], [4.188, 4.954, 21.746], [4.081, 8.631, 17.746], [9.439, 7.726, 23.496], [5.872, 4.663, 18.154], [4.185, 2.427, 21.556], [2.437, 9.092, 22.031], [4.094, 0.782, 17.819], [2.53, 8.891, 19.851], [5.927, 1.015, 19.619], [5.933, 3.534, 19.94], [7.62, 7.238, 19.523], [9.44, 0.031, 23.557], [5.939, 5.279, 23.559], [7.177, 3.141, 17.82], [2.376, 3.57, 19.974], [9.585, 10.112, 18.247], [2.434, 0.029, 23.56], [4.073, 3.613, 18.068], [7.688, 4.958, 21.744], [0.691, 7.68, 21.542], [5.936, 2.472, 23.51], [9.437, 3.843, 22.04], [5.949, 8.73, 19.814], [0.742, 6.031, 17.943], [7.451, 3.143, 15.621], [6.013, 8.326, 11.782], [9.161, 1.795, 14.923], [5.923, 10.049, 17.979], [6.277, 1.302, 14.76], [9.43, 9.495, 16.08], [2.444, 9.432, 15.998], [9.765, 8.001, 11.621], [8.135, -0.002, 14.493], [2.378, 1.047, 19.616], [7.796, 4.735, 14.017], [7.814, 6.936, 12.667], [6.572, 6.487, 14.993], [2.193, 9.741, 13.868], [0.356, 2.765, 15.798], [3.696, 6.154, 17.44], [4.626, 7.56, 14.67], [1.854, 6.994, 14.645], [3.947, 0.345, 13.584], [8.022, 8.437, 17.924]]}, "notes_on_the_results": {"known_limit": "Where our DFT code holds a lanthanide's 4f shell in the core, it uses pslibrary's PAW files with an added f projector. That projector was set by agreement with VASP, so a repeat in VASP isn't wholly independent. "}, "run_times": ["melt and quench of 2 cells with the learned potential PET-MAD, 64 runs (164 atoms): 1,963 to 4,196 s each on 4 vCPUs (AMD EPYC, Intel Xeon).", "r²SCAN relaxation in VASP, 128 runs (164 atoms): 984 to 3,728 s each on 16 vCPUs (AMD EPYC, Intel Xeon).", "HSE06 single point in VASP, 4 runs (164 atoms): 1,331 to 1,927 s each on 16 vCPUs (AMD EPYC, Intel Xeon)."]}